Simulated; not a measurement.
{"formula": "MnHCl3", "space_group": "P-1", "property": "refractive index and optical absorption", "method": {"name": "r²SCAN+U+rVV10 by independent particles, moved to HSE06's gap, without excitons, local fields, phonons or spin–orbit coupling", "program": "dft", "known_error": "We have no test on magnets, and in our tests on 54 other crystals with direct gaps over 1.2 eV, it missed the refractive index measured below the gap by 3% on average."}, "notes": ["In a magnet one shift for all transitions is crude, and those within an ion's own shell, which colour many such crystals, are missing. Local fields would lower the index and the absorption most for light polarised perpendicular to its chains.", "The onsets share the error of HSE06's gap. We have no test on such salts of divalent manganese, and in our tests on ten ionic halides without moments, to which it gave 4 to 6 eV, HSE06 was 1.1 to 2.6 eV narrower than the measured band gap.", "The remaining notes are on the crystal's structure and ground state.", "In our tests on five chlorides and bromides, the gap in r²SCAN with a U was up to 1.5 eV too narrow.", "r²SCAN+U+rVV10 can choose the wrong magnetic order, or give one to a crystal that really has none."], "caution": "The crystal's structure or ground state is in some doubt; see the notes after the results.", "structure": {"cell": {"a": 3.663, "b": 7.065, "c": 8.661, "alpha": 71.65, "beta": 87.46, "gamma": 76.67}, "sites": [["Mn", "2i", 0.182, 0.1903, 0.3327], ["H", "2i", 0.2963, 0.3532, 0.9183], ["Cl", "2i", 0.1368, 0.2139, 1.0197], ["Cl", "2i", 0.1996, 0.0809, 0.6412], ["Cl", "2i", 0.4309, 0.5562, 0.7053]], "relaxed_in": "r²SCAN+U+rVV10 (U = 1.7 eV on Mn)", "starting_structure": "a calculated one from the Alexandria database"}, "values": {"refractive_index_at_long_wavelengths": 1.76, "electronic_permittivity": 3.11, "refractive_index_at_589_nm": 1.79, "refractive_index_at_589_nm_by_polarisation": {"at 36° from b": 1.73, "at 32° from a": 1.76, "at 54° from b": 1.88}, "birefringence_at_long_wavelengths": 0.141, "birefringence_at_589_nm": 0.151, "abbe_number": 42, "onset_of_direct_absorption_at_1_per_μm_eV": 5.55, "onset_above_band_gap_eV": 0.83, "onset_of_direct_absorption_at_10_per_μm_eV": 6.5, "direct_absorption_at_589_nm_per_μm": 0, "efficiency_of_an_ideal_solar_cell_0.5_μm_thick_by_direct_absorption_percent": 0.0}, "ground_state": {"method": "r²SCAN+U+rVV10", "program": "dft", "energy_above_hull_meV_per_atom": 26, "magnetic_order": "antiferromagnetic"}, "notes_on_the_results": {"notes": ["Every transition is moved up by 0.77 eV, which makes the least direct gap 4.72 eV, as in HSE06. That is also its band gap.", "The transition across r²SCAN+U+rVV10's least direct gap is forbidden or nearly so: its Kane energy 2|p|²/m is under 0.01 eV. The first transition at that point whose mean Kane energy is 1 eV or more lies 1.98 eV higher.", "Direct absorption that is under 1 per μm, but can still matter in a thick piece, begins at the least direct gap of 4.72 eV.", "Some polarisation reaches 1 per μm at 5.34 eV, and at 6.13 eV all of them do, a spread of 0.79 eV. The first polarisation lies at 44° from b and the last at 46° from a, 80° apart. In between, the strongest absorption falls back to 1.3 per μm, at 5.49 eV.", "Up to 12 eV, the mean ε₂, smoothed by 0.1 eV, has peaks of 3.3 at 7.5 eV, 4.3 at 8.7 eV and 4.0 at 11.0 eV.", "The remaining notes are on the crystal's structure and ground state.", "The crystal's relaxation moved far from the starting structure."]}, "run_times": {"this_property": ["HSE06 single point with band energies (20 atoms, 16 k-points, bands at 5 k-points, spin-polarised): 33 s on 16 vCPUs (AMD EPYC).", "r²SCAN+U+rVV10 single point with independent-particle optics (20 atoms, 112 k-points, 28-point k-mesh for the optics, 173 bands, k·p interpolation between the k-points, spin-polarised): 42 s on 16 vCPUs (AMD EPYC).", "r²SCAN+U+rVV10 single point with independent-particle optics (20 atoms, 112 k-points, 1 k-point for the optics, 62 empty bands, spin-polarised): 55 s on 16 vCPUs (Intel Xeon).", "Together these used 35 vCPU-minutes."]}}